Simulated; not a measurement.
{"formula": "Ta3Ir", "space_group": "Pm-3n", "property": "Bader charges", "method": {"name": "r²SCAN, with Bader's analysis of the density", "program": "our DFT code", "known_error": "In our tests on over 100 crystals, our DFT code's and VASP's mean charges of an element differed by 0.01 e in the median, and by about 0.3 e at most, in perchlorates, where our DFT code's match a calculation with all the electrons."}, "notes": ["A Bader charge is not an oxidation state: in a salt it's usually smaller, and in an alloy it also counts how the atoms share the space.", "Our own script averages the atoms' charges, and gives any maximum of the density on a bond between two like atoms of a non-metal or metalloid to those atoms.", "Electrons between the atoms, as in an electride, count as an atom's unless the density has a maximum there.", "The values leave out spin–orbit coupling."], "structure": {"cell": {"a": 5.14}, "sites": [["Ta", "6c", 0.25, 0, 0.5], ["Ir", "2a", 0, 0, 0]], "relaxed_in": "r²SCAN", "starting_structure": "a calculated one from the Alexandria database"}, "values": {"mean_charges_e": {"Ta": 0.78, "Ir": -2.34}, "mean_basin_volumes_Å3": {"Ta": 14.9, "Ir": 23.2}}, "ground_state": {"method": "r²SCAN", "program": "our DFT code", "energy_above_hull_meV_per_atom": 0, "magnetic_order": "none"}, "run_times": {"this_property": ["Our DFT code, r²SCAN single point with Bader charges (8 atoms, 686 k-points): 18 s on 4 vCPUs (AMD EPYC)."]}}